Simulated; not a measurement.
{"formula": "TaRu6In5", "space_group": "Cmmm", "property": "relaxed structure and formation energy", "method": {"name": "r²SCAN", "program": "dft", "known_error": "On alloys and other crystals with few anions or none in our tests, it missed measured formation enthalpies by 0.05 eV per atom and volumes by 1.5% on average. Its competing phases and elements may have used any of our builds. Put on one zero, their energies agreed within 0.13 meV per atom in nine of ten, but about one magnetic run in fifty ended in another state."}, "notes": ["A learned potential took the relaxation's first steps, and DFT finished it. No distortion of lower symmetry was looked for, except any that an order of spins or orbitals brings, so the crystal may be unstable against one.", "The values with spin–orbit coupling rest on a further run, with no atom moved. All the others leave it out.", "The hull is built from a list of measured and predicted phases of these elements, in the same method. Most of those were relaxed by a learned potential and then loosely by DFT, which in a few left the potential's cell as it was.", "In our tests the cohesive energies of 22 transition metals missed by 0.4 eV per atom on average, and a compound carries its elements' errors in proportion.", "The states at the Fermi level are averaged over about 0.1 eV.", "A label such as Ru1 counts that element's sites, in the structure's order.", "The formation energy is relative to bcc Ta, hcp Ru and tetragonal In.", "Our list of phases has no other structure of this formula, so none was compared."], "values": {"formation_energy_eV_per_atom": -0.147, "energy_above_hull_meV_per_atom": 105, "cohesive_energy_eV_per_atom": 4.96, "band_gap_eV": 0.0, "states_at_fermi_level_per_eV_per_atom": 0.6, "unenhanced_sommerfeld_coefficient_mJ_per_K2_per_mol_of_atoms": 1.41, "density_g_per_cm3": 11.61, "volume_Å3_per_atom": 16.22, "magnetic_order": "none", "formation_energy_with_spin_orbit_eV_per_atom": -0.15, "band_gap_with_spin_orbit_eV": 0.0, "states_at_fermi_level_with_spin_orbit_per_eV_per_atom": 0.6, "dimensions_of_bonding": 3, "is_polar": false, "nearest_neighbours_Å": {"Ta–Ru": 2.71, "Ru–In": 2.74}, "neighbours": {"Ta": "8 Ru (4 at 2.71 and 4 at 2.74 Å) and 6 In (4 at 3.18 and 2 at 3.20 Å)", "Ru1": "6 In (2 at 2.74 and 4 at 2.79 Å), 2 Ta at 2.74 Å and 6 Ru (1 at 3.12, 4 at 3.15 and 1 at 3.28 Å)", "Ru2": "1 Ta at 2.71 Å, 7 In at 2.74 to 2.81 Å and 6 Ru at 3.14 to 3.26 Å", "In1": "8 Ru (4 at 2.74 and 4 at 2.79 Å), 4 In at 3.19 Å and 2 Ta at 3.20 Å", "In2": "8 Ru (2 at 2.74, 4 at 2.75 and 2 at 2.78 Å), 2 Ta at 3.18 Å and 4 In (2 at 3.19 and 2 at 3.20 Å)", "In3": "8 Ru (4 at 2.78, 2 at 2.79 and 2 at 2.81 Å) and 6 In (2 at 3.18, 2 at 3.19 and 2 at 3.20 Å)"}, "lowest_mixture_of_other_formulas": [{"formula": "RuIn3", "space_group": "P4_2/mnm", "share_of_atoms": 0.444, "formation_energy_eV_per_atom": -0.243, "structure_is_from": "the Materials Project"}, {"formula": "Ru2TaIn", "space_group": "Fm-3m", "share_of_atoms": 0.333, "formation_energy_eV_per_atom": -0.432, "structure_is_from": "the Materials Project"}, {"formula": "Ru", "share_of_atoms": 0.222}], "energy_above_that_mixture_meV_per_atom": 105}, "structure": {"cell": {"a": 4.504, "b": 13.506, "c": 6.401}, "sites": [["Ta", "2a", 0, 0, 0], ["Ru", "4l", 0, 0.5, 0.2439], ["Ru", "8n", 0, 0.1635, 0.2456], ["In", "2d", 0, 0, 0.5], ["In", "4i", 0, 0.3335, 0], ["In", "4j", 0, 0.3332, 0.5]], "relaxed_in": "r²SCAN", "before_relaxation": {"source": "a guess, made by putting other elements into a known structure and scaling its cell", "space_group": "Cmmm", "cell": {"a": 4.567, "b": 13.631, "c": 6.447}, "sites": [["Ta", "2a", 0, 0, 0], ["Ru", "4l", 0, 0.5, 0.2575], ["Ru", "8n", 0, 0.1701, 0.2518], ["In", "2d", 0, 0, 0.5], ["In", "4i", 0, 0.3367, 0], ["In", "4j", 0, 0.3351, 0.5]]}}, "notes_on_the_results": {"notes": ["No lower state came from starting with parallel or opposed spins."]}, "run_times": {"relaxation_and_ground_state": ["The learned potential PET-MAD, first guess at the structure, which DFT may not use (12 atoms): 11 s on 4 vCPUs (AMD EPYC).", "r²SCAN single point, 9 runs (12 atoms): from 12 s (160 k-points, light settings) to 42 s (160 k-points, spin-polarised, light settings) on 4 vCPUs (AMD EPYC), summing to 3.7 min.", "r²SCAN single point, 3 runs: from 10 s (12 atoms, 480 k-points) to 17 s (24 atoms, 80 k-points, spin-polarised, light settings) on 16 vCPUs (AMD EPYC), summing to 41 s.", "r²SCAN relaxation (12 atoms, 192 k-points, 5 steps): 11 s on 16 vCPUs (AMD EPYC).", "r²SCAN single point with band energies (12 atoms, 216 k-points, bands at 214 k-points): 18 s on 16 vCPUs (AMD EPYC).", "r²SCAN single point with density of states (12 atoms, 135 k-points, 1,080-point k-mesh for the density of states): 11 s on 16 vCPUs (AMD EPYC).", "r²SCAN+SOC single point with density of states (12 atoms, 135 k-points, 1,080-point k-mesh for the density of states): 38 s on 16 vCPUs (AMD EPYC).", "Together these used 47 vCPU-minutes."]}}